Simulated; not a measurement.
{"formula": "Li3AmS3", "space_group": "R-3", "property": "band gap", "method": {"name": "HSE06, without phonons or spin–orbit coupling", "program": "our DFT code", "known_error": "We have no test on such magnets, and in our tests on four magnetic dioxides of actinides HSE06 missed the measured gap by 0.3 eV on average."}, "notes": ["The least direct gap is taken within one spin.", "With americium this gap may depend on the code: in our one test, of its diiodide, VASP's was 0.4 eV narrower than our DFT code's.", "HSE06 with spin–orbit coupling isn't set up here for magnets.", "Spin–orbit coupling, which is left out, splits a partly filled f shell, and may change this gap markedly.", "Coordinates of k are in the reciprocal axes of the conventional cell.", "The remaining notes are on the crystal's structure and ground state.", "Nearly all the compounds of Am from which the hull is built are copies of like elements' compounds, so a missing competing phase is likelier than usual.", "A partly filled 5f shell has several states in r²SCAN, and a calculation can end in one that is up to 0.1 eV per atom above the lowest, with another gap and another ranking of the magnetic orders. In our tests against measurement, r²SCAN bound trivalent americium too weakly, by about 0.8 eV for each Am atom, and tetravalent by 0.4. So it can make americium divalent where it really isn't.", "The ground state's moments on americium are the spins alone, without the orbital moments that spin–orbit coupling brings. In trivalent americium, the usual kind, the orbital moment cancels the spin, so americium may really have no moment.", "r²SCAN puts the filled 5f levels of americium too high and the empty ones too low, which can close a gap, and then makes its magnetic order unreliable.", "r²SCAN can give a metal moments that are too large, or that the real one lacks, and can choose the wrong order."], "caution": "Some of these results are doubtful; see the notes after them.", "structure": {"cell": {"a": 7.009, "c": 19.774}, "sites": [["Li", "18f", 0.0107, 0.3049, 0.1227], ["Am", "6c", 0, 0, 0.3339], ["S", "18f", 0.0048, 0.3677, 0.9144]], "relaxed_in": "r²SCAN", "starting_structure": "a guess, made by putting other elements into another crystal's structure, with its cell estimated from like compounds, by learned potentials and a fit to DFT's volumes"}, "values": {"band_gap_eV": 1.67, "gap_type": "indirect", "valence_top_at": "Γ", "conduction_bottom_at": "zone-boundary point k = (0, 0.5, 1)", "least_direct_gap_eV": 1.92, "least_direct_gap_at": "Γ", "band_gap_with_spin_orbit_eV": null}, "ground_state": {"method": "r²SCAN", "program": "our DFT code", "energy_above_hull_meV_per_atom": 32, "band_gap_eV": 0.0, "band_gap_with_spin_orbit_eV": 0.0, "magnetic_order": "ferromagnetic"}, "notes_on_the_results": {"notes": ["Both edges belong to the majority spin.", "HSE06's state is the lower of two that were found with the d or f orbitals filled differently, by 63 meV per atom.", "The structure was relaxed as a metal's, since r²SCAN leaves it no gap.", "The remaining notes are on the crystal's structure and ground state.", "Spin–orbit coupling takes the ground state's density of states at the Fermi level from 0.21 to 0.56 per eV per atom. So large a change may come from a sharp peak, and is then unreliable."]}, "run_times": {"this_property": ["Our DFT code, HSE06 single point with band energies (14 atoms, 4×4×4 k-mesh, bands at 4 k-points, spin-polarised): 6.2 min on 16 vCPUs (Intel Xeon).", "Our DFT code, HSE06 single point with band energies (14 atoms, 4×4×4 k-mesh, bands at 4 k-points, spin-polarised): 5.5 min on 32 vCPUs (AMD EPYC).", "Our DFT code, PBEsol+U single point, 4 runs (14 atoms, 2×2×2 k-mesh, spin-polarised): 7 to 80 s each on 4 vCPUs (Intel Xeon), summing to 2.1 min.", "Our DFT code, PBEsol+U search for the lowest filling of the orbitals (14 atoms, 2×2×2 k-mesh, spin-polarised, light settings): 2.3 min on 4 vCPUs (Intel Xeon).", "Together these used 4.9 vCPU-hours."]}}